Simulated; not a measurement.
{"material": "amorphous B₀.₈Si₀.₂O₀.₆₄N₀.₆₄ on GaAs", "family": "amorphous insulators on silicon, germanium and other cubic channels", "design": {"channel": "GaAs", "host": "B", "guest": "Si", "share": 0.2, "nitrogen": 0.5}, "what": "one periodic stack of amorphous B₀.₈Si₀.₂O₀.₆₄N₀.₆₄ and GaAs(001), with two interfaces", "formula": "Ga48As40B64N56O56Si16", "method": "A stack is periodic, with two abrupt interfaces on GaAs(001), and has no native oxide, interlayer, hydrogen or fixed charge. Both of the channel's faces end in Ga. The insulator has just enough extra anions to take the electrons of the faces' cut bonds. The insulator was melted and quenched between the faces by the learned potential PET-MAD, with every mass set to 25 u, under restraints that keep the channel whole, its back bonds free of anions, the anions apart and the film unpolarised. Then r²SCAN relaxed it for up to about eight steps at one k-point, with the channel's inner planes held, and lined up the two sides by the potentials at their atoms. The insulator's edges are medians over 6 cells of the glass alone, which PET-MAD quenched and r²SCAN relaxed. They are from PBE0 with 1/ε∞ of exact exchange, in one snapshot of PET-MAD's zero-point and 300 K vibrations. The channel's edges are HSE06's at r²SCAN's lattice, with the valence edge raised as spin–orbit coupling raises r²SCAN's. The code is our DFT code, but for the channel's lattice and spin–orbit shift and the glass's ε∞, which are VASP's.", "check_against_measurements": {"summary": "This method failed its check, against internal photoemission from one group on 12 channels and photoemission from seven groups on silicon. Between channels, a change in the insulator's conduction edge over the channel's valence edge was 0.68 eV off (root mean square), where 0.5 was allowed and predicting no change gives 0.70. A change of insulator was 0.69 eV off for electrons, against 0.64, and 0.87 for holes, against 0.92. Without silica, both were about twice as far off as predicting no change. Against internal photoemission, the conduction edges of insulators other than silica lay 0.5 eV too low on silicon, on average, and 0.5 eV too high on germanium. Barriers for holes were 0.7 eV too high on average, and Al₂O₃'s and HfO₂'s on silicon 0.9 to 2.3 eV too high. Nine of the alloy channels weren't compared, SiGe among them. The channel's gap, which the barrier for electrons subtracts, is unchecked, as are the density, the permittivity and the bonds.", "properties": {}}, "caveats": ["The potential feels no long-range field, and it sets where the ions near the interface end up, and so the interface's dipole. Melting eight pairs again in r²SCAN moved their mean barriers by up to 0.7 eV, and the standard errors leave that out.", "A stack has a gap if r²SCAN gives it over 0.3 eV at its one k-point. The others are averaged in, and the mean is unsound if they are the majority.", "By our own rule, a cell is partly crystallised if its cations' strongest Bragg peak is over half a perfect crystal's. Glassy ones have 0.15 to 0.4 of it, and some lie between.", "The hybrid's gaps of these glasses can miss those of real films by about 2 eV either way. Silica's is 9.9 eV against a measured 8.9 (Afanas'ev and Stesmans, 2000)."], "this_stack": {"electron_barrier_ev": null, "hole_barrier_ev": null, "r2scan_gap_at_one_k_point_ev": 0.077}, "mean_of_all_stacks": {"electron_barrier_ev": null, "hole_barrier_ev": null, "percent_with_a_gap": 20.0}, "partly_crystallised": false, "strongest_bragg_peak_of_the_cations": 0.118, "mean_atom_of_the_channel_faces": {"bonds_to_insulator_anions": 1.812, "bonds_to_insulator_cations": 0.062, "bonds_along_the_face": 0.0, "share_with_under_four_bonds": 0.188}, "largest_force_left_ev_angstrom": 0.395, "quench_ps": 13.8, "structure_from_learned_potential": {"lattice_angstrom": [[11.336, 0.0, 0.0], [0.0, 11.336, 0.0], [0.0, 0.0, 34.297]], "sites_fractional": [["Ga", 0.0406, 0.0038, 0.4058], ["Ga", 0.2267, 0.2192, 0.4195], ["Ga", 0.981, 0.5193, 0.4203], ["Ga", 0.2952, 0.7867, 0.4004], ["Ga", 0.5073, 0.9851, 0.4177], ["Ga", 0.7462, 0.2529, 0.4211], ["Ga", 0.5325, 0.5195, 0.408], ["Ga", 0.7822, 0.798, 0.4092], ["As", 0.1173, 0.3793, 0.381], ["As", 0.3882, 0.1328, 0.3775], ["As", 0.1456, 0.8804, 0.3622], ["As", 0.3816, 0.617, 0.371], ["As", 0.6375, 0.3735, 0.3707], ["As", 0.8722, 0.1212, 0.3773], ["As", 0.6247, 0.8764, 0.3701], ["As", 0.8887, 0.6474, 0.372], ["Ga", 0.9992, 0.2539, 0.3346], ["Ga", 0.2693, 0.0181, 0.3289], ["Ga", 0.0083, 0.7573, 0.3273], ["Ga", 0.2419, 0.4916, 0.3327], ["Ga", 0.5013, 0.253, 0.3309], ["Ga", 0.7503, 0.0045, 0.3308], ["Ga", 0.5031, 0.7494, 0.329], ["Ga", 0.7599, 0.5104, 0.3307], ["As", 0.125, 0.125, 0.2892], ["As", 0.375, 0.375, 0.2892], ["As", 0.125, 0.625, 0.2892], ["As", 0.375, 0.875, 0.2892], ["As", 0.625, 0.125, 0.2892], ["As", 0.875, 0.375, 0.2892], ["As", 0.625, 0.625, 0.2892], ["As", 0.875, 0.875, 0.2892], ["Ga", 0.0, 0.0, 0.2479], ["Ga", 0.25, 0.25, 0.2479], ["Ga", 0.0, 0.5, 0.2479], ["Ga", 0.25, 0.75, 0.2479], ["Ga", 0.5, 0.0, 0.2479], ["Ga", 0.75, 0.25, 0.2479], ["Ga", 0.5, 0.5, 0.2479], ["Ga", 0.75, 0.75, 0.2479], ["As", 0.125, 0.375, 0.2066], ["As", 0.375, 0.125, 0.2066], ["As", 0.125, 0.875, 0.2066], ["As", 0.375, 0.625, 0.2066], ["As", 0.625, 0.375, 0.2066], ["As", 0.875, 0.125, 0.2066], ["As", 0.625, 0.875, 0.2066], ["As", 0.875, 0.625, 0.2066], ["Ga", 0.0, 0.25, 0.1653], ["Ga", 0.25, 0.0, 0.1653], ["Ga", 0.0, 0.75, 0.1653], ["Ga", 0.25, 0.5, 0.1653], ["Ga", 0.5, 0.25, 0.1653], ["Ga", 0.75, 0.0, 0.1653], ["Ga", 0.5, 0.75, 0.1653], ["Ga", 0.75, 0.5, 0.1653], ["As", 0.125, 0.125, 0.124], ["As", 0.375, 0.375, 0.124], ["As", 0.125, 0.625, 0.124], ["As", 0.375, 0.875, 0.124], ["As", 0.625, 0.125, 0.124], ["As", 0.875, 0.375, 0.124], ["As", 0.625, 0.625, 0.124], ["As", 0.875, 0.875, 0.124], ["Ga", 0.006, 0.9942, 0.0848], ["Ga", 0.2473, 0.2498, 0.0829], ["Ga", 0.0026, 0.5022, 0.0817], ["Ga", 0.2554, 0.7407, 0.0824], ["Ga", 0.5006, 0.0038, 0.0832], ["Ga", 0.7554, 0.2429, 0.0859], ["Ga", 0.4984, 0.5029, 0.0837], ["Ga", 0.7479, 0.7536, 0.0815], ["As", 0.1366, 0.3809, 0.0388], ["As", 0.3676, 0.1199, 0.0411], ["As", 0.1252, 0.8668, 0.0432], ["As", 0.3813, 0.6223, 0.0383], ["As", 0.6315, 0.3707, 0.0491], ["As", 0.8863, 0.1227, 0.0446], ["As", 0.6396, 0.9007, 0.0408], ["As", 0.868, 0.6188, 0.038], ["Ga", 0.9713, 0.2828, 0.0092], ["Ga", 0.2632, 0.9697, 0.002], ["Ga", 0.9801, 0.7666, 0.0031], ["Ga", 0.2927, 0.465, 0.9939], ["Ga", 0.4868, 0.2692, 0.0111], ["Ga", 0.7794, 0.0199, 0.9944], ["Ga", 0.4971, 0.7841, 0.0075], ["Ga", 0.76, 0.4626, 0.0011], ["N", 0.2949, 0.5538, 0.8952], ["Si", 0.2535, 0.0493, 0.9201], ["N", 0.0034, 0.837, 0.7882], ["B", 0.6863, 0.0503, 0.5384], ["O", 0.503, 0.9823, 0.7879], ["O", 0.4405, 0.0804, 0.7306], ["N", 0.4797, 0.9223, 0.5807], ["B", 0.9379, 0.8965, 0.4653], ["N", 0.3704, 0.716, 0.7758], ["B", 0.5641, 0.3096, 0.6132], ["O", 0.0642, 0.568, 0.4626], ["B", 0.1912, 0.1291, 0.8384], ["N", 0.4826, 0.931, 0.6768], ["N", 0.2356, 0.3471, 0.8914], ["N", 0.8704, 0.5774, 0.7867], ["B", 0.7786, 0.6657, 0.7809], ["Si", 0.2064, 0.6786, 0.566], ["N", 0.2399, 0.3956, 0.6234], ["N", 0.6193, 0.0094, 0.46], ["O", 0.3077, 0.7314, 0.4729], ["O", 0.6475, 0.9379, 0.6319], ["B", 0.4726, 0.4561, 0.6585], ["N", 0.5195, 0.5719, 0.5743], ["N", 0.6683, 0.6086, 0.7935], ["N", 0.1975, 0.7879, 0.8124], ["Si", 0.0995, 0.8951, 0.8229], ["N", 0.5479, 0.1934, 0.7787], ["N", 0.8484, 0.336, 0.979], ["O", 0.6133, 0.198, 0.6112], ["B", 0.4397, 0.8261, 0.6594], ["B", 0.9443, 0.2901, 0.6189], ["N", 0.0053, 0.1, 0.544], ["B", 0.3433, 0.6376, 0.6796], ["O", 0.5268, 0.405, 0.901], ["B", 0.7309, 0.9615, 0.4738], ["B", 0.6248, 0.626, 0.9616], ["O", 0.9481, 0.3412, 0.6546], ["B", 0.5778, 0.9471, 0.8146], ["O", 0.6857, 0.8315, 0.5766], ["B", 0.978, 0.5345, 0.7697], ["B", 0.7741, 0.0685, 0.6734], ["O", 0.8253, 0.1054, 0.8745], ["O", 0.1811, 0.5857, 0.5309], ["O", 0.614, 0.8297, 0.8223], ["B", 0.2818, 0.1671, 0.5686], ["O", 0.3539, 0.6793, 0.8449], ["B", 0.4671, 0.0237, 0.556], ["O", 0.2643, 0.2125, 0.4807], ["B", 0.3543, 0.8477, 0.4702], ["N", 0.4644, 0.613, 0.506], ["B", 0.5415, 0.0587, 0.4888], ["N", 0.3842, 0.8732, 0.9815], ["N", 0.1991, 0.7579, 0.7308], ["Si", 0.7602, 0.4945, 0.8068], ["B", 0.0252, 0.8489, 0.5859], ["N", 0.0002, 0.7708, 0.9453], ["B", 0.3043, 0.6827, 0.744], ["Si", 0.5062, 0.6177, 0.6217], ["O", 0.486, 0.5174, 0.7659], ["B", 0.2411, 0.4544, 0.9143], ["N", 0.733, 0.3732, 0.7795], ["Si", 0.355, 0.8374, 0.9359], ["B", 0.2608, 0.5211, 0.6242], ["B", 0.1987, 0.2743, 0.5073], ["B", 0.8016, 0.8162, 0.5869], ["N", 0.2251, 0.7502, 0.9269], ["O", 0.7737, 0.1635, 0.8094], ["Si", 0.8779, 0.0079, 0.5452], ["N", 0.6424, 0.3087, 0.8496], ["N", 0.0719, 0.9046, 0.6186], ["N", 0.9727, 0.4094, 0.7558], ["B", 0.9112, 0.8645, 0.9425], ["N", 0.717, 0.3444, 0.4652], ["Si", 0.6475, 0.2643, 0.8003], ["B", 0.0628, 0.0293, 0.5132], ["N", 0.5639, 0.0614, 0.531], ["Si", 0.3021, 0.3435, 0.8462], ["B", 0.5642, 0.5374, 0.4933], ["O", 0.1982, 0.4686, 0.951], ["O", 0.0966, 0.772, 0.5648], ["N", 0.6446, 0.511, 0.9602], ["O", 0.2941, 0.182, 0.9368], ["N", 0.3716, 0.5589, 0.6448], ["Si", 0.7667, 0.2577, 0.9458], ["B", 0.4973, 0.0897, 0.765], ["O", 0.6111, 0.7344, 0.9674], ["Si", 0.1144, 0.7443, 0.7711], ["B", 0.8515, 0.1416, 0.7777], ["N", 0.6127, 0.5398, 0.4543], ["B", 0.3209, 0.5681, 0.8543], ["O", 0.7207, 0.2626, 0.5308], ["N", 0.666, 0.0034, 0.8417], ["O", 0.826, 0.5117, 0.4389], ["O", 0.8269, 0.7265, 0.6141], ["O", 0.784, 0.3259, 0.9044], ["B", 0.4242, 0.8112, 0.5859], ["B", 0.7531, 0.0905, 0.8436], ["O", 0.8449, 0.2775, 0.598], ["B", 0.7429, 0.3644, 0.8696], ["N", 0.2775, 0.2056, 0.6113], ["N", 0.4966, 0.7707, 0.6223], ["N", 0.188, 0.2279, 0.5469], ["N", 0.3871, 0.8796, 0.4319], ["N", 0.5871, 0.5411, 0.6529], ["B", 0.3141, 0.7346, 0.811], ["B", 0.1102, 0.7629, 0.9328], ["O", 0.1716, 0.0248, 0.5005], ["O", 0.0218, 0.8748, 0.4391], ["O", 0.3518, 0.918, 0.5017], ["N", 0.8665, 0.5375, 0.6519], ["O", 0.3062, 0.4764, 0.8287], ["B", 0.0704, 0.1931, 0.5633], ["O", 0.1428, 0.3761, 0.4971], ["O", 0.3513, 0.9511, 0.907], ["N", 0.4287, 0.3833, 0.977], ["B", 0.0526, 0.1025, 0.7858], ["Si", 0.166, 0.5161, 0.4896], ["O", 0.4355, 0.0985, 0.4741], ["O", 0.4211, 0.7173, 0.9196], ["N", 0.8702, 0.9247, 0.9088], ["B", 0.0722, 0.3333, 0.7566], ["O", 0.6686, 0.0467, 0.6879], ["N", 0.7896, 0.1063, 0.9455], ["N", 0.8376, 0.8536, 0.8381], ["Si", 0.7179, 0.2497, 0.5794], ["B", 0.8239, 0.0451, 0.9106], ["N", 0.203, 0.1254, 0.8803], ["O", 0.1889, 0.3709, 0.7629], ["Si", 0.8345, 0.3491, 0.7435], ["O", 0.075, 0.6042, 0.768], ["B", 0.1708, 0.2967, 0.61], ["Si", 0.3135, 0.0645, 0.5003], ["O", 0.8022, 0.3965, 0.7008], ["N", 0.3386, 0.7659, 0.6759], ["N", 0.4583, 0.348, 0.6332], ["B", 0.1921, 0.2627, 0.7822], ["B", 0.2727, 0.1223, 0.6466], ["O", 0.2993, 0.5265, 0.4703], ["O", 0.8711, 0.887, 0.98], ["O", 0.3653, 0.104, 0.6674], ["B", 0.9145, 0.8859, 0.8698], ["O", 0.8005, 0.7806, 0.7722], ["B", 0.3937, 0.0133, 0.6998], ["O", 0.1916, 0.6016, 0.6063], ["O", 0.8439, 0.2046, 0.7448], ["O", 0.1778, 0.9934, 0.9553], ["B", 0.8439, 0.6305, 0.633], ["B", 0.4465, 0.6362, 0.547], ["N", 0.0544, 0.2573, 0.5996], ["B", 0.5952, 0.973, 0.6653], ["B", 0.4291, 0.5062, 0.7298], ["B", 0.6857, 0.3501, 0.5062], ["N", 0.7658, 0.0027, 0.5115], ["N", 0.9014, 0.88, 0.5724], ["N", 0.3369, 0.5873, 0.7176], ["B", 0.1064, 0.9922, 0.6384], ["N", 0.3547, 0.7237, 0.5634], ["N", 0.8142, 0.8834, 0.4546], ["Si", 0.546, 0.3983, 0.9474], ["N", 0.4931, 0.4424, 0.701], ["N", 0.6205, 0.4566, 0.5206], ["O", 0.6332, 0.5984, 0.7238], ["B", 0.871, 0.4264, 0.6687], ["O", 0.9365, 0.0621, 0.7847], ["N", 0.6339, 0.3819, 0.5881], ["B", 0.5937, 0.8737, 0.602], ["O", 0.1051, 0.1256, 0.4307], ["O", 0.4338, 0.2927, 0.8517], ["O", 0.9748, 0.9474, 0.5016], ["N", 0.3559, 0.0893, 0.5493], ["B", 0.5939, 0.47, 0.562], ["N", 0.2359, 0.236, 0.8194], ["O", 0.7933, 0.4601, 0.8521], ["B", 0.3123, 0.6657, 0.9124], ["B", 0.5863, 0.5302, 0.6946], ["B", 0.3437, 0.3184, 0.6243], ["B", 0.5903, 0.5766, 0.7619], ["B", 0.8837, 0.8242, 0.7982], ["B", 0.2407, 0.2281, 0.9038], ["B", 0.7242, 0.4677, 0.4517], ["N", 0.1287, 0.0433, 0.8144], ["B", 0.2704, 0.8325, 0.7061], ["O", 0.7576, 0.0867, 0.5705], ["B", 0.7117, 0.8832, 0.8383], ["O", 0.1587, 0.0807, 0.6548], ["O", 0.8741, 0.0865, 0.6615], ["O", 0.0345, 0.8846, 0.866], ["O", 0.2872, 0.9488, 0.7101], ["B", 0.5327, 0.3339, 0.8681], ["O", 0.6235, 0.276, 0.9569], ["N", 0.0897, 0.2055, 0.7655], ["B", 0.3591, 0.6269, 0.482]]}, "structure_after_r2scan": {"lattice_angstrom": [[11.336, 0.0, 0.0], [0.0, 11.336, 0.0], [0.0, 0.0, 34.297]], "sites_fractional": [["Ga", 0.0277, 0.996, 0.4022], ["Ga", 0.2148, 0.2192, 0.418], ["Ga", 0.96, 0.5081, 0.4183], ["Ga", 0.2923, 0.7758, 0.4027], ["Ga", 0.4942, 0.9964, 0.4138], ["Ga", 0.7056, 0.2046, 0.4298], ["Ga", 0.5255, 0.5069, 0.4041], ["Ga", 0.7689, 0.7991, 0.4071], ["As", 0.1076, 0.3771, 0.3798], ["As", 0.3762, 0.1369, 0.375], ["As", 0.1444, 0.8699, 0.363], ["As", 0.3761, 0.6122, 0.3695], ["As", 0.6348, 0.3561, 0.371], ["As", 0.8609, 0.1166, 0.3783], ["As", 0.6144, 0.8794, 0.3682], ["As", 0.8756, 0.6442, 0.3719], ["Ga", 0.991, 0.2464, 0.3351], ["Ga", 0.2627, 0.0119, 0.3291], ["Ga", 0.0032, 0.7519, 0.3281], ["Ga", 0.2366, 0.4876, 0.3322], ["Ga", 0.4986, 0.2521, 0.3299], ["Ga", 0.7493, 0.0018, 0.3305], ["Ga", 0.4985, 0.7457, 0.3288], ["Ga", 0.751, 0.5016, 0.3318], ["As", 0.125, 0.125, 0.2892], ["As", 0.375, 0.375, 0.2892], ["As", 0.125, 0.625, 0.2892], ["As", 0.375, 0.875, 0.2892], ["As", 0.625, 0.125, 0.2892], ["As", 0.875, 0.375, 0.2892], ["As", 0.625, 0.625, 0.2892], ["As", 0.875, 0.875, 0.2892], ["Ga", 0.0, 0.0, 0.2479], ["Ga", 0.25, 0.25, 0.2479], ["Ga", 0.0, 0.5, 0.2479], ["Ga", 0.25, 0.75, 0.2479], ["Ga", 0.5, 0.0, 0.2479], ["Ga", 0.75, 0.25, 0.2479], ["Ga", 0.5, 0.5, 0.2479], ["Ga", 0.75, 0.75, 0.2479], ["As", 0.125, 0.375, 0.2066], ["As", 0.375, 0.125, 0.2066], ["As", 0.125, 0.875, 0.2066], ["As", 0.375, 0.625, 0.2066], ["As", 0.625, 0.375, 0.2066], ["As", 0.875, 0.125, 0.2066], ["As", 0.625, 0.875, 0.2066], ["As", 0.875, 0.625, 0.2066], ["Ga", 0.0, 0.25, 0.1653], ["Ga", 0.25, 0.0, 0.1653], ["Ga", 0.0, 0.75, 0.1653], ["Ga", 0.25, 0.5, 0.1653], ["Ga", 0.5, 0.25, 0.1653], ["Ga", 0.75, 0.0, 0.1653], ["Ga", 0.5, 0.75, 0.1653], ["Ga", 0.75, 0.5, 0.1653], ["As", 0.125, 0.125, 0.124], ["As", 0.375, 0.375, 0.124], ["As", 0.125, 0.625, 0.124], ["As", 0.375, 0.875, 0.124], ["As", 0.625, 0.125, 0.124], ["As", 0.875, 0.375, 0.124], ["As", 0.625, 0.625, 0.124], ["As", 0.875, 0.875, 0.124], ["Ga", 0.003, 0.9959, 0.0844], ["Ga", 0.2453, 0.2505, 0.0822], ["Ga", 0.0003, 0.5031, 0.0811], ["Ga", 0.2547, 0.7408, 0.0825], ["Ga", 0.4989, 0.0046, 0.0824], ["Ga", 0.7545, 0.2441, 0.0852], ["Ga", 0.4981, 0.5037, 0.0837], ["Ga", 0.746, 0.7542, 0.0802], ["As", 0.132, 0.3815, 0.0386], ["As", 0.363, 0.1181, 0.0402], ["As", 0.1181, 0.8618, 0.0443], ["As", 0.3807, 0.6236, 0.0386], ["As", 0.6286, 0.3711, 0.0485], ["As", 0.8827, 0.1228, 0.0434], ["As", 0.6333, 0.8991, 0.0389], ["As", 0.8653, 0.618, 0.0363], ["Ga", 0.9673, 0.2837, 0.0071], ["Ga", 0.2495, 0.9667, 0.0026], ["Ga", 0.9794, 0.7648, 0.0003], ["Ga", 0.2871, 0.4717, 0.9947], ["Ga", 0.4815, 0.2701, 0.0108], ["Ga", 0.7736, 0.0191, 0.993], ["Ga", 0.4844, 0.7877, 0.0046], ["Ga", 0.7542, 0.4633, 0.9992], ["N", 0.3098, 0.5599, 0.8999], ["Si", 0.2169, 0.068, 0.9262], ["N", 0.9882, 0.8437, 0.7897], ["B", 0.6689, 0.0559, 0.5348], ["O", 0.4894, 0.9754, 0.7847], ["O", 0.4223, 0.0751, 0.7283], ["N", 0.4569, 0.9199, 0.5748], ["B", 0.9199, 0.8966, 0.4626], ["N", 0.2902, 0.6469, 0.7823], ["B", 0.5378, 0.3085, 0.6107], ["O", 0.0374, 0.5614, 0.4607], ["B", 0.1661, 0.1398, 0.8439], ["N", 0.4542, 0.9306, 0.6723], ["N", 0.2219, 0.3629, 0.8961], ["N", 0.8465, 0.5787, 0.7898], ["B", 0.7586, 0.6685, 0.7807], ["Si", 0.1845, 0.676, 0.5616], ["N", 0.2139, 0.3922, 0.6226], ["N", 0.6171, 0.0492, 0.4535], ["O", 0.2934, 0.7321, 0.4654], ["O", 0.6209, 0.9344, 0.6276], ["B", 0.4481, 0.4567, 0.6547], ["N", 0.4926, 0.57, 0.5703], ["N", 0.6445, 0.6117, 0.7888], ["N", 0.1845, 0.803, 0.8137], ["Si", 0.0812, 0.9028, 0.8251], ["N", 0.5271, 0.1885, 0.7778], ["N", 0.8417, 0.3357, 0.9775], ["O", 0.5873, 0.1961, 0.6086], ["B", 0.4118, 0.824, 0.6558], ["B", 0.9217, 0.2877, 0.6172], ["N", 0.9853, 0.0942, 0.5423], ["B", 0.3177, 0.6336, 0.6769], ["O", 0.5206, 0.3952, 0.9013], ["B", 0.7207, 0.9786, 0.4695], ["B", 0.6122, 0.6264, 0.96], ["O", 0.9266, 0.3386, 0.6529], ["B", 0.5619, 0.9448, 0.813], ["O", 0.6602, 0.8281, 0.572], ["B", 0.9553, 0.5406, 0.7731], ["B", 0.7439, 0.0705, 0.6695], ["O", 0.808, 0.102, 0.8733], ["O", 0.1651, 0.5822, 0.5261], ["O", 0.5965, 0.8274, 0.8221], ["B", 0.2598, 0.1667, 0.5655], ["O", 0.3304, 0.6796, 0.8503], ["B", 0.4473, 0.0236, 0.5515], ["O", 0.2478, 0.2107, 0.478], ["B", 0.3457, 0.8498, 0.4668], ["N", 0.4401, 0.6064, 0.5012], ["B", 0.5269, 0.074, 0.4849], ["N", 0.3638, 0.8683, 0.9799], ["N", 0.1801, 0.754, 0.7311], ["Si", 0.7302, 0.4969, 0.8058], ["B", 0.9996, 0.8383, 0.5824], ["N", 0.9973, 0.7759, 0.9434], ["B", 0.2597, 0.6544, 0.7436], ["Si", 0.4798, 0.6171, 0.6178], ["O", 0.4654, 0.5227, 0.7609], ["B", 0.2389, 0.4717, 0.9182], ["N", 0.7112, 0.3719, 0.7793], ["Si", 0.3385, 0.855, 0.932], ["B", 0.2366, 0.518, 0.6213], ["B", 0.1779, 0.2702, 0.5045], ["B", 0.7753, 0.809, 0.583], ["N", 0.2156, 0.7699, 0.915], ["O", 0.7566, 0.1617, 0.8077], ["Si", 0.8557, 0.0056, 0.5444], ["N", 0.6228, 0.2956, 0.8495], ["N", 0.0437, 0.8837, 0.6171], ["N", 0.954, 0.4156, 0.7591], ["B", 0.904, 0.8656, 0.9417], ["N", 0.688, 0.3296, 0.4651], ["Si", 0.6274, 0.259, 0.7993], ["B", 0.0429, 0.0258, 0.5111], ["N", 0.5459, 0.0597, 0.5261], ["Si", 0.2981, 0.3347, 0.8534], ["B", 0.5415, 0.5299, 0.49], ["O", 0.1885, 0.4922, 0.9537], ["O", 0.0725, 0.7664, 0.5596], ["N", 0.635, 0.5117, 0.9597], ["O", 0.2371, 0.2015, 0.9462], ["N", 0.3476, 0.5572, 0.6415], ["Si", 0.7556, 0.2577, 0.9451], ["B", 0.4791, 0.0847, 0.7627], ["O", 0.5951, 0.7345, 0.9651], ["Si", 0.0998, 0.7499, 0.7731], ["B", 0.838, 0.1439, 0.7768], ["N", 0.597, 0.5284, 0.4517], ["B", 0.3308, 0.5567, 0.859], ["O", 0.6936, 0.257, 0.5306], ["N", 0.6475, 0.0032, 0.8403], ["O", 0.805, 0.4825, 0.4331], ["O", 0.7961, 0.7159, 0.6087], ["O", 0.7652, 0.326, 0.9035], ["B", 0.4002, 0.8102, 0.5815], ["B", 0.7352, 0.0898, 0.8422], ["O", 0.8215, 0.2757, 0.5964], ["B", 0.7164, 0.3632, 0.869], ["N", 0.2535, 0.2023, 0.6085], ["N", 0.4669, 0.7696, 0.6182], ["N", 0.1645, 0.2235, 0.5435], ["N", 0.3902, 0.8783, 0.4297], ["N", 0.5647, 0.5427, 0.648], ["B", 0.274, 0.7159, 0.8142], ["B", 0.103, 0.7732, 0.9253], ["O", 0.1516, 0.0246, 0.4975], ["O", 0.0001, 0.8689, 0.4356], ["O", 0.3319, 0.9176, 0.4982], ["N", 0.851, 0.5374, 0.6503], ["O", 0.3371, 0.4622, 0.8356], ["B", 0.0478, 0.1912, 0.5612], ["O", 0.1237, 0.3716, 0.493], ["O", 0.3291, 0.9867, 0.9129], ["N", 0.4193, 0.3845, 0.9777], ["B", 0.0357, 0.1102, 0.7891], ["Si", 0.1449, 0.5118, 0.4857], ["O", 0.4175, 0.0962, 0.4701], ["O", 0.417, 0.7549, 0.9103], ["N", 0.8528, 0.9231, 0.9089], ["B", 0.0553, 0.3431, 0.7618], ["O", 0.6377, 0.0479, 0.6831], ["N", 0.7774, 0.1066, 0.9447], ["N", 0.8198, 0.8548, 0.8381], ["Si", 0.6934, 0.2511, 0.579], ["B", 0.8077, 0.0433, 0.9095], ["N", 0.1675, 0.1437, 0.8864], ["O", 0.1705, 0.3835, 0.7697], ["Si", 0.8191, 0.3535, 0.7445], ["O", 0.0491, 0.6133, 0.771], ["B", 0.146, 0.2941, 0.609], ["Si", 0.2936, 0.0641, 0.4975], ["O", 0.7919, 0.4021, 0.7016], ["N", 0.3164, 0.7607, 0.6745], ["N", 0.4323, 0.3469, 0.6301], ["B", 0.1743, 0.2744, 0.7882], ["B", 0.2474, 0.1153, 0.6434], ["O", 0.2736, 0.5272, 0.4634], ["O", 0.8661, 0.8858, 0.9798], ["O", 0.3351, 0.1043, 0.6669], ["B", 0.8957, 0.8849, 0.87], ["O", 0.7867, 0.782, 0.772], ["B", 0.3702, 0.0102, 0.6979], ["O", 0.1698, 0.5956, 0.6012], ["O", 0.8321, 0.2092, 0.7443], ["O", 0.1487, 0.9953, 0.9598], ["B", 0.8216, 0.6254, 0.6298], ["B", 0.4217, 0.6331, 0.5423], ["N", 0.031, 0.2549, 0.5974], ["B", 0.5666, 0.9721, 0.6605], ["B", 0.4063, 0.5034, 0.7258], ["B", 0.6576, 0.3436, 0.5057], ["N", 0.7518, 0.0145, 0.5075], ["N", 0.8763, 0.8728, 0.5689], ["N", 0.3072, 0.5774, 0.714], ["B", 0.0827, 0.9752, 0.6343], ["N", 0.3317, 0.7232, 0.5579], ["N", 0.7952, 0.8918, 0.4512], ["Si", 0.5361, 0.3981, 0.9477], ["N", 0.4726, 0.4445, 0.6967], ["N", 0.5943, 0.4511, 0.5185], ["O", 0.6117, 0.6026, 0.7186], ["B", 0.8557, 0.4275, 0.668], ["O", 0.9228, 0.0649, 0.7842], ["N", 0.6091, 0.382, 0.5864], ["B", 0.5692, 0.8719, 0.5972], ["O", 0.1011, 0.1151, 0.4258], ["O", 0.4153, 0.2572, 0.8631], ["O", 0.9568, 0.9439, 0.4984], ["N", 0.3377, 0.0923, 0.5458], ["B", 0.568, 0.468, 0.5597], ["N", 0.2186, 0.2424, 0.8249], ["O", 0.7528, 0.4657, 0.8522], ["B", 0.3145, 0.6909, 0.8981], ["B", 0.565, 0.5325, 0.6898], ["B", 0.3179, 0.3152, 0.6224], ["B", 0.5698, 0.5804, 0.7567], ["B", 0.868, 0.8264, 0.7984], ["B", 0.2028, 0.2474, 0.9103], ["B", 0.7036, 0.4476, 0.4492], ["N", 0.106, 0.053, 0.8197], ["B", 0.2513, 0.8266, 0.7059], ["O", 0.736, 0.0801, 0.5687], ["B", 0.6937, 0.8833, 0.8378], ["O", 0.1348, 0.0671, 0.6484], ["O", 0.8444, 0.0895, 0.6583], ["O", 0.0162, 0.8807, 0.8677], ["O", 0.2663, 0.9436, 0.7096], ["B", 0.518, 0.3114, 0.8713], ["O", 0.6141, 0.277, 0.9592], ["N", 0.0737, 0.2162, 0.7709], ["B", 0.3377, 0.6235, 0.4763]]}, "definitions": "The barrier for holes is the channel's valence edge less the insulator's, and that for electrons is the insulator's conduction edge less the channel's. By our own rule, the glass's valence edge passes over one filled level for every 20 anions, which in oxides usually puts it 0.2 to 0.7 eV under the highest, and with nitrogen can put it further. Its conduction edge passes over up to as many empty levels that are spread over fewer than ten atoms.", "notes_on_the_results": {"why_null": "Most of this design's stacks have no gap, so charge can cross their interfaces and pin the line-up. The mean barriers are left null, as are those of each stack with no gap."}, "run_times": ["r²SCAN and HSE06 on the channel's crystal in our DFT code (8 atoms): 46 s on 16 vCPUs (Intel Xeon).", "melt, quench and vibrations of the glass with PET-MAD, 6 runs (139 atoms): 1,446 to 3,220 s each on 4 vCPUs (AMD EPYC, Intel Xeon).", "r²SCAN relaxation of the glass in our DFT code, 6 runs (139 atoms): 175 to 737 s each on 16 vCPUs (AMD EPYC, Intel Xeon).", "levels of the glass in our DFT code, once with HSE06 and twice with dielectric-dependent PBE0, 6 runs (139 atoms): 303 to 923 s each on 16 vCPUs (AMD EPYC, Intel Xeon).", "melt and quench of the insulator on the channel with PET-MAD, 10 runs (280 atoms): 1,276 to 3,582 s each on 16 vCPUs (AMD EPYC).", "r²SCAN relaxation of the stack in our DFT code, 10 runs (280 atoms): 317 to 791 s each on 16 vCPUs (AMD EPYC, Intel Xeon)."]}